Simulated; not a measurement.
{"formula": "In3Ga2F9", "space_group": "R-3c", "property": "orbital make-up of the electronic states", "method": {"name": "r²SCAN, with Löwdin's projections of the states", "program": "our DFT code", "known_error": "In our tests on 61 crystals, our DFT code and VASP agreed within 0.05 eV on a centre and 1 point on a share nine times in ten, but another choice of orbitals often changes a share by 10 to 60% of itself, and typically moves a centre by 0.1 eV, or by 0.3 for an early metal's d and 0.7 for a metal's p."}, "notes": ["Our DFT code projects the states on free atoms' orbitals, made orthogonal by Löwdin's method, and our own script averages over energy, so counts and shares are approximate.", "A shell's centre is the mean energy of the middle 80% of its filled states, over all its element's atoms, and its marks are the means around their 10% and 90% points. Its count includes its share of the bonds, so a formally empty shell has one too.", "What a shell has below the lowest energy that is counted, as in the 2s bands of N, O and F, is left out, so its count can be short.", "Energies are from the valence-band top, and states are counted down to −12 eV, or −17 for In 5s and Ga 4s. A shell may have gaps between its marks, so its centre is a mean and needn't be a level. Weight in a distant band can pull a mark far out, and the centre too.", "The shares of the highest filled and the lowest empty state are means over any states that are degenerate with them. Those within 0.3 eV can differ, since a flatter band nearby can outweigh that state.", "The rest of the states lies in shells that aren't named, such as most elements' outer s, or in no orbital, as between the atoms.", "These states are calculated without spin–orbit coupling, which would split In 5p.", "The remaining notes are on the crystal's structure and ground state.", "The gap of a halide in r²SCAN is typically 25 to 35% too narrow, by our tests."], "values": {"filled_shells": {"In 5s": {"electrons_per_atom": 1.8, "centre_eV": -0.98, "lower_mark_eV": -4.8, "upper_mark_eV": -0.1}, "In 5p": {"electrons_per_atom": 0.4, "centre_eV": -3.47, "lower_mark_eV": -5.4, "upper_mark_eV": -0.2}, "Ga 4s": {"electrons_per_atom": 0.4, "centre_eV": -7.31, "lower_mark_eV": -7.4, "upper_mark_eV": -6.4}, "Ga 4p": {"electrons_per_atom": 0.6, "centre_eV": -5.29, "lower_mark_eV": -5.9, "upper_mark_eV": -2.9}, "F 2p": {"electrons_per_atom": 5.6, "centre_eV": -4.02, "lower_mark_eV": -6.0, "upper_mark_eV": -3.0}}, "shares_within_0.3_eV_of_the_valence_band_top_percent": {"In 5s": 74, "F 2p": 19, "In 5p": 5, "Ga 4p": 1, "the rest": 1}, "shares_within_0.3_eV_of_the_conduction_band_bottom_percent": {"In 5p": 69, "Ga 4s": 9, "F 2p": 8, "In 5s": 1, "the rest": 13}, "shares_of_the_highest_filled_state_percent": {"In 5s": 72, "F 2p": 21, "In 5p": 6, "Ga 4p": 1}, "shares_of_the_lowest_empty_state_percent": {"In 5p": 71, "Ga 4s": 9, "F 2p": 7, "the rest": 13}}, "structure": {"cell": {"a": 10.556, "c": 14.336}, "sites": [["In", "18e", 0.3772, 0, 0.25], ["Ga", "12c", 0, 0, 0.1531], ["F", "18e", 0.8652, 0, 0.25], ["F", "36f", 0.0165, 0.1603, 0.0912]], "relaxed_in": "r²SCAN", "starting_structure": "a calculated one from the Alexandria database"}, "ground_state": {"method": "r²SCAN", "program": "our DFT code", "energy_above_hull_meV_per_atom": 67, "magnetic_order": "none"}, "run_times": {"this_property": ["Our DFT code, r²SCAN single point with density of states (28 atoms, 4×4×4 k-mesh, 8×8×8 k-mesh for the density of states): 58 s on 16 vCPUs (Intel Xeon)."]}}